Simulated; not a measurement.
{"material": "amorphous Al₀.₆Mg₀.₄O₁.₃ on monolayer WS₂", "family": "amorphous insulators on monolayer channels", "design": {"channel": "WS2", "host": "Al", "guest": "Mg", "share": 0.4, "nitrogen": 0}, "what": "one periodic stack of amorphous Al₀.₆Mg₀.₄O₁.₃ and monolayer WS₂, with two interfaces", "formula": "Al36Mg24W12H8O82S24", "method": "A stack is periodic, with one perfect trigonal prismatic sheet of 12 formula units between the two faces of a film of the insulator. The film was melted and quenched alone by the learned potential PET-MAD, with every mass set to 25 u, and four hydrogens on each face, which extra anions balance (two H₂O in an oxide). Restraints kept it within 21 Å, the anions apart, and each hydrogen on an anion near its face. That potential, with D3's dispersion, laid the sheet on the film and set the stack's height. Then r²SCAN+rVV10 relaxed its atoms for up to about eight steps at Γ, and r²SCAN at one other k-point lined up the sheet and the film's middle by the potentials at their atoms. The insulator's edges are medians over 6 cells of the glass alone, which PET-MAD quenched and r²SCAN relaxed. They are from PBE0 with 1/ε∞ of exact exchange, in one snapshot of PET-MAD's zero-point and 300 K vibrations. The sheet is cut from the 2H crystal, as r²SCAN+rVV10 relaxes that. Its edges are the free sheet's in HSE06, each moved as spin–orbit coupling moves r²SCAN's. The code is our DFT code, but for the crystal, the spin–orbit shifts and the glass's ε∞, which are VASP's.", "check_against_measurements": {"summary": "This method failed its check, against 20 barriers for holes by photoemission on MoS₂ and WS₂ of one or more layers. A change of insulator was 1.31 eV off (root mean square), where 0.5 was allowed and predicting no change gives 1.28. The values were 1.0 eV off, and the worst, one each of TiO₂ and ZnO, 2.5 eV. Three changes of channel on silica were 0.95 eV off, against 0.57. Six conduction edges by internal photoemission were from 0.4 eV too low to 1.4 eV too high. These figures are from before hydrogen was tethered to the anions in the melt. The channel's gap, which the barrier for electrons subtracts, is unchecked, as are the density, the permittivity and the bonds.", "properties": {}}, "caveats": ["The barriers rest on the dipoles of the film's faces, which the potential and the assumed amount of hydrogen set, and the standard errors leave that out. The potential feels no long-range field, and nothing keeps a film unpolarised. So a stack's barriers are for the film's middle, between faces whose own can differ by 2 eV. An insulator that is grown on a sheet may meet it quite differently, and its screening of the sheet's gap isn't included.", "A stack has a gap if r²SCAN gives it over 0.3 eV at its one k-point. The others are averaged in, and the mean is unsound if they are the majority.", "By our own rule, a cell is partly crystallised if its cations' strongest Bragg peak is over half a perfect crystal's. Glassy ones have 0.15 to 0.4 of it, and some lie between.", "The hybrid's gaps of these glasses can miss those of real films by about 2 eV either way. Silica's is 9.9 eV against a measured 8.9 (Afanas'ev and Stesmans, 2000).", "The quick quench leaves defects in some films, such as molecules of water, or silicon with under four anions."], "against_photoemission": "This very pair wasn't compared. In the check's Al₂O₃ on monolayer WS₂, the barrier for holes is 0.32 eV above one group's measured value. This design may miss by another amount.", "this_stack": {"electron_barrier_ev": 2.539, "hole_barrier_ev": 2.229, "r2scan_gap_at_one_k_point_ev": 2.279}, "mean_of_all_stacks": {"electron_barrier_ev": 2.429, "hole_barrier_ev": 2.337, "percent_with_a_gap": 100.0}, "partly_crystallised": false, "strongest_bragg_peak_of_the_cations": 0.191, "closest_pair_across_without_hydrogen": {"atoms": "S–Al", "angstrom": 2.52}, "hydrogens_on_no_anion": 0, "oxygens_with_two_or_more_hydrogens": 1, "quench_ps": 14.4, "structure_from_learned_potential": {"lattice_angstrom": [[10.97, 0.0, 0.0], [-5.485, 9.5, 0.0], [0.0, 0.0, 26.344]], "sites_fractional": [["W", 0.2036, 0.6597, 0.0611], ["S", 0.8681, 0.3268, 0.0024], ["S", 0.8672, 0.3253, 0.1207], ["W", 0.3682, 0.9933, 0.0615], ["S", 0.0345, 0.6591, 0.0028], ["S", 0.0365, 0.6568, 0.1202], ["W", 0.2015, 0.1604, 0.0623], ["S", 0.8691, 0.8274, 0.0039], ["S", 0.8701, 0.828, 0.1212], ["W", 0.3681, 0.4932, 0.0615], ["S", 0.0357, 0.1605, 0.0028], ["S", 0.0352, 0.1618, 0.1215], ["W", 0.536, 0.828, 0.0611], ["S", 0.2018, 0.4924, 0.0019], ["S", 0.2024, 0.4938, 0.1205], ["W", 0.5351, 0.3272, 0.0628], ["S", 0.2013, 0.9939, 0.0028], ["S", 0.2019, 0.9936, 0.1212], ["W", 0.7019, 0.66, 0.0625], ["S", 0.3692, 0.3264, 0.0035], ["S", 0.3677, 0.328, 0.1217], ["W", 0.8686, 0.9947, 0.0623], ["S", 0.5354, 0.6595, 0.0025], ["S", 0.5336, 0.6608, 0.1206], ["W", 0.7009, 0.1594, 0.0617], ["S", 0.3685, 0.8273, 0.0017], ["S", 0.3697, 0.8274, 0.12], ["W", 0.8668, 0.4917, 0.062], ["S", 0.5345, 0.1612, 0.0028], ["S", 0.5341, 0.1591, 0.1215], ["W", 0.0361, 0.8267, 0.0623], ["S", 0.701, 0.4935, 0.0032], ["S", 0.7024, 0.4943, 0.1219], ["W", 0.035, 0.3269, 0.0617], ["S", 0.703, 0.9944, 0.0022], ["S", 0.701, 0.9934, 0.1212], ["O", 0.717, 0.7431, 0.223], ["Mg", 0.3085, 0.9672, 0.4235], ["Mg", 0.2701, 0.8437, 0.5309], ["Al", 0.2207, 0.015, 0.2828], ["O", 0.7361, 0.393, 0.568], ["O", 0.7063, 0.0187, 0.37], ["Al", 0.2954, 0.4709, 0.4024], ["O", 0.64, 0.816, 0.6239], ["Al", 0.7588, 0.7547, 0.3503], ["Al", 0.058, 0.6026, 0.2127], ["O", 0.6921, 0.3599, 0.7363], ["Al", 0.0421, 0.8253, 0.6085], ["Al", 0.9483, 0.0484, 0.3148], ["O", 0.3148, 0.056, 0.4898], ["O", 0.4601, 0.4879, 0.6212], ["O", 0.054, 0.9989, 0.2755], ["O", 0.9029, 0.186, 0.4866], ["Al", 0.5937, 0.0061, 0.5199], ["O", 0.4025, 0.8735, 0.3882], ["O", 0.1903, 0.1601, 0.5646], ["Mg", 0.5406, 0.9379, 0.6265], ["O", 0.2251, 0.534, 0.6277], ["O", 0.2307, 0.7655, 0.4606], ["O", 0.6425, 0.0578, 0.7445], ["Al", 0.141, 0.7681, 0.7905], ["Al", 0.2953, 0.078, 0.7749], ["O", 0.8274, 0.953, 0.8133], ["O", 0.7314, 0.7234, 0.8984], ["O", 0.3432, 0.394, 0.3558], ["O", 0.2354, 0.7141, 0.2169], ["Al", 0.5587, 0.6515, 0.59], ["O", 0.3018, 0.9246, 0.7982], ["O", 0.1667, 0.3824, 0.5368], ["O", 0.5757, 0.1295, 0.3336], ["O", 0.4128, 0.5215, 0.8289], ["Al", 0.5347, 0.9519, 0.3447], ["Mg", 0.896, 0.7923, 0.2553], ["Mg", 0.3365, 0.3545, 0.5588], ["Mg", 0.0334, 0.3204, 0.6635], ["Al", 0.0053, 0.4747, 0.3864], ["O", 0.8439, 0.308, 0.3894], ["O", 0.2416, 0.302, 0.902], ["Al", 0.8254, 0.9074, 0.642], ["Al", 0.2837, 0.3447, 0.8393], ["Al", 0.9919, 0.929, 0.4197], ["Al", 0.3265, 0.8452, 0.2587], ["O", 0.6474, 0.9045, 0.4841], ["O", 0.5261, 0.5101, 0.7251], ["O", 0.1621, 0.6196, 0.7983], ["O", 0.3657, 0.8174, 0.6819], ["O", 0.2101, 0.8555, 0.3026], ["O", 0.3425, 0.0129, 0.2341], ["Mg", 0.46, 0.8981, 0.7597], ["Al", 0.5392, 0.6163, 0.7813], ["O", 0.3048, 0.2267, 0.802], ["O", 0.6152, 0.1534, 0.6507], ["O", 0.9012, 0.6247, 0.5028], ["O", 0.4487, 0.5349, 0.258], ["Al", 0.4923, 0.2293, 0.345], ["O", 0.7938, 0.8881, 0.3058], ["Mg", 0.0583, 0.7481, 0.3496], ["O", 0.4171, 0.1036, 0.7259], ["O", 0.2209, 0.29, 0.6793], ["O", 0.8147, 0.7789, 0.4153], ["O", 0.4119, 0.626, 0.4357], ["O", 0.9958, 0.0637, 0.3807], ["Mg", 0.0249, 0.4055, 0.7667], ["Al", 0.9838, 0.6215, 0.6909], ["O", 0.4241, 0.1948, 0.4085], ["Al", 0.3186, 0.7121, 0.4179], ["Al", 0.6035, 0.183, 0.7167], ["O", 0.4476, 0.9103, 0.5597], ["Mg", 0.1389, 0.2141, 0.7493], ["O", 0.8831, 0.8222, 0.5997], ["O", 0.0168, 0.4483, 0.4605], ["O", 0.0009, 0.9672, 0.4845], ["O", 0.1281, 0.0245, 0.7454], ["Mg", 0.7974, 0.0271, 0.4372], ["Al", 0.2466, 0.6298, 0.6823], ["O", 0.1972, 0.5544, 0.3841], ["O", 0.1549, 0.9615, 0.6456], ["Al", 0.1627, 0.033, 0.5211], ["Al", 0.6636, 0.4631, 0.5245], ["Al", 0.4863, 0.2206, 0.4738], ["Al", 0.6906, 0.5166, 0.7415], ["Al", 0.0751, 0.3277, 0.479], ["Al", 0.9814, 0.8488, 0.7364], ["O", 0.9191, 0.3347, 0.6072], ["O", 0.9899, 0.497, 0.3191], ["O", 0.1659, 0.3783, 0.8021], ["O", 0.0279, 0.4317, 0.2176], ["Al", 0.7311, 0.2484, 0.6018], ["Al", 0.4881, 0.4814, 0.3164], ["Al", 0.2403, 0.5538, 0.5625], ["O", 0.1306, 0.9216, 0.3936], ["O", 0.6943, 0.6193, 0.7964], ["O", 0.5817, 0.6543, 0.3386], ["Mg", 0.5484, 0.7033, 0.4892], ["O", 0.9259, 0.6322, 0.2342], ["O", 0.8494, 0.6457, 0.7134], ["O", 0.0069, 0.6591, 0.627], ["Mg", 0.9477, 0.5152, 0.5766], ["O", 0.8637, 0.6893, 0.326], ["Al", 0.7667, 0.188, 0.3405], ["Mg", 0.2793, 0.938, 0.687], ["O", 0.858, 0.8984, 0.7083], ["Mg", 0.2353, 0.1949, 0.3833], ["O", 0.0566, 0.5144, 0.7022], ["Mg", 0.8084, 0.5064, 0.293], ["O", 0.9941, 0.7889, 0.8029], ["O", 0.6812, 0.4065, 0.4606], ["O", 0.1099, 0.8647, 0.5473], ["O", 0.4217, 0.6313, 0.5478], ["Mg", 0.9188, 0.1726, 0.5648], ["Al", 0.2972, 0.5732, 0.7922], ["O", 0.9267, 0.1998, 0.3039], ["O", 0.474, 0.7366, 0.7826], ["O", 0.3227, 0.1606, 0.3187], ["O", 0.7135, 0.1002, 0.5685], ["O", 0.5961, 0.4025, 0.32], ["O", 0.4835, 0.8612, 0.2856], ["O", 0.5931, 0.1372, 0.48], ["Mg", 0.787, 0.293, 0.4623], ["Al", 0.0554, 0.6244, 0.4774], ["O", 0.1882, 0.315, 0.4355], ["O", 0.9405, 0.0899, 0.6279], ["O", 0.1114, 0.7784, 0.7225], ["Mg", 0.5857, 0.7528, 0.2708], ["O", 0.966, 0.2275, 0.7318], ["O", 0.4788, 0.3394, 0.5196], ["Mg", 0.8321, 0.7819, 0.8321], ["O", 0.6628, 0.6332, 0.5348], ["O", 0.9888, 0.6197, 0.4089], ["Mg", 0.8115, 0.0372, 0.7474], ["Mg", 0.1372, 0.1236, 0.6356], ["O", 0.1347, 0.622, 0.5402], ["Mg", 0.8782, 0.7856, 0.5266], ["Al", 0.3786, 0.4546, 0.6822], ["O", 0.3098, 0.5445, 0.7224], ["Al", 0.9658, 0.3638, 0.2752], ["Mg", 0.8099, 0.592, 0.4322], ["O", 0.7757, 0.3026, 0.2782], ["H", 0.3774, 0.059, 0.2019], ["H", 0.7088, 0.2418, 0.2532], ["H", 0.3775, 0.4805, 0.2336], ["H", 0.678, 0.6679, 0.1988], ["H", 0.6351, 0.647, 0.8987], ["H", 0.7613, 0.751, 0.9334], ["H", 0.8016, 0.9903, 0.8416], ["H", 0.2174, 0.2097, 0.9133]]}, "structure_after_r2scan": {"lattice_angstrom": [[10.97, 0.0, 0.0], [-5.485, 9.5, 0.0], [0.0, 0.0, 26.344]], "sites_fractional": [["W", 0.2149, 0.6028, 0.0612], ["S", 0.8799, 0.2696, 0.0013], ["S", 0.8785, 0.268, 0.1207], ["W", 0.3793, 0.9353, 0.0608], ["S", 0.0464, 0.6018, 0.0018], ["S", 0.0462, 0.6031, 0.1192], ["W", 0.2128, 0.1023, 0.0611], ["S", 0.8795, 0.7696, 0.001], ["S", 0.8806, 0.7705, 0.1202], ["W", 0.3779, 0.4346, 0.0609], ["S", 0.0469, 0.1038, 0.0014], ["S", 0.046, 0.1027, 0.1207], ["W", 0.547, 0.7703, 0.0603], ["S", 0.2126, 0.4362, 0.0014], ["S", 0.2132, 0.436, 0.1212], ["W", 0.5465, 0.2695, 0.0615], ["S", 0.2131, 0.9364, 0.001], ["S", 0.2123, 0.9351, 0.1203], ["W", 0.7136, 0.6025, 0.061], ["S", 0.3802, 0.2688, 0.0021], ["S", 0.3789, 0.2687, 0.121], ["W", 0.8797, 0.9364, 0.0608], ["S", 0.5454, 0.6012, 0.0017], ["S", 0.5454, 0.6024, 0.1198], ["W", 0.7133, 0.1026, 0.0606], ["S", 0.3795, 0.7691, 0.0009], ["S", 0.3826, 0.7703, 0.1201], ["W", 0.878, 0.4343, 0.0612], ["S", 0.5461, 0.1031, 0.0015], ["S", 0.5462, 0.1018, 0.1206], ["W", 0.0463, 0.7704, 0.0605], ["S", 0.7125, 0.4353, 0.0015], ["S", 0.7128, 0.4362, 0.1212], ["W", 0.0464, 0.2702, 0.0612], ["S", 0.7138, 0.9367, 0.0008], ["S", 0.7131, 0.9362, 0.1203], ["O", 0.7179, 0.7581, 0.2214], ["Mg", 0.3062, 0.9782, 0.4239], ["Mg", 0.2698, 0.8607, 0.532], ["Al", 0.2165, 0.0237, 0.2847], ["O", 0.7346, 0.4069, 0.5694], ["O", 0.705, 0.0304, 0.3708], ["Al", 0.2964, 0.4839, 0.4026], ["O", 0.6361, 0.8275, 0.6249], ["Al", 0.7576, 0.7621, 0.3498], ["Al", 0.061, 0.6096, 0.2149], ["O", 0.6833, 0.3838, 0.7305], ["Al", 0.0411, 0.8422, 0.6097], ["Al", 0.9447, 0.0573, 0.3155], ["O", 0.311, 0.0677, 0.49], ["O", 0.4561, 0.4956, 0.6159], ["O", 0.0509, 0.0083, 0.2758], ["O", 0.9091, 0.2025, 0.4885], ["Al", 0.5937, 0.0203, 0.5207], ["O", 0.3988, 0.8848, 0.3876], ["O", 0.1756, 0.1703, 0.5634], ["Mg", 0.5353, 0.9504, 0.6281], ["O", 0.2642, 0.5697, 0.6325], ["O", 0.2317, 0.7781, 0.4616], ["O", 0.6419, 0.0837, 0.7475], ["Al", 0.1333, 0.7866, 0.7926], ["Al", 0.2904, 0.0963, 0.7756], ["O", 0.8174, 0.9664, 0.8177], ["O", 0.671, 0.6848, 0.8874], ["O", 0.3387, 0.4054, 0.3547], ["O", 0.2366, 0.7303, 0.2147], ["Al", 0.5581, 0.6651, 0.5889], ["O", 0.2931, 0.9445, 0.8012], ["O", 0.1764, 0.4066, 0.5389], ["O", 0.5747, 0.1415, 0.334], ["O", 0.4232, 0.5487, 0.8281], ["Al", 0.534, 0.9638, 0.3452], ["Mg", 0.8957, 0.8009, 0.2545], ["Mg", 0.3325, 0.3613, 0.5584], ["Mg", 0.0097, 0.3086, 0.6669], ["Al", 0.0052, 0.4863, 0.3876], ["O", 0.8446, 0.3196, 0.3911], ["O", 0.2729, 0.3262, 0.9034], ["Al", 0.8196, 0.92, 0.6444], ["Al", 0.2934, 0.3709, 0.8397], ["Al", 0.9894, 0.9377, 0.4194], ["Al", 0.3255, 0.8576, 0.2586], ["O", 0.6512, 0.9228, 0.4843], ["O", 0.5185, 0.5393, 0.716], ["O", 0.1566, 0.6397, 0.8013], ["O", 0.3628, 0.8366, 0.6849], ["O", 0.2041, 0.8614, 0.3017], ["O", 0.3401, 0.0255, 0.2357], ["Mg", 0.4562, 0.9258, 0.7621], ["Al", 0.5289, 0.6404, 0.7727], ["O", 0.3031, 0.2488, 0.8006], ["O", 0.6139, 0.1657, 0.6514], ["O", 0.9061, 0.6374, 0.5045], ["O", 0.4475, 0.5461, 0.2563], ["Al", 0.4898, 0.2399, 0.3453], ["O", 0.7909, 0.8971, 0.3061], ["Mg", 0.0555, 0.7562, 0.3501], ["O", 0.4137, 0.1185, 0.7274], ["O", 0.2086, 0.31, 0.6774], ["O", 0.8143, 0.7856, 0.4144], ["O", 0.4152, 0.6409, 0.4346], ["O", 0.9921, 0.0736, 0.3816], ["Mg", 0.032, 0.4288, 0.7685], ["Al", 0.9813, 0.639, 0.6915], ["O", 0.424, 0.2083, 0.4089], ["Al", 0.3184, 0.7247, 0.4183], ["Al", 0.6003, 0.2033, 0.7164], ["O", 0.4474, 0.9292, 0.5608], ["Mg", 0.1417, 0.2349, 0.7503], ["O", 0.8821, 0.8398, 0.6013], ["O", 0.0196, 0.4625, 0.4623], ["O", 0.9967, 0.9753, 0.4838], ["O", 0.1239, 0.0412, 0.7456], ["Mg", 0.8031, 0.0459, 0.438], ["Al", 0.2454, 0.6498, 0.687], ["O", 0.1964, 0.566, 0.3849], ["O", 0.1556, 0.9805, 0.6455], ["Al", 0.1577, 0.0446, 0.5207], ["Al", 0.657, 0.4718, 0.5261], ["Al", 0.4851, 0.2316, 0.4741], ["Al", 0.6812, 0.5411, 0.7337], ["Al", 0.0812, 0.3453, 0.4818], ["Al", 0.9731, 0.8645, 0.7378], ["O", 0.9198, 0.35, 0.6086], ["O", 0.989, 0.5073, 0.3195], ["O", 0.1677, 0.404, 0.8095], ["O", 0.0342, 0.4403, 0.2191], ["Al", 0.7306, 0.2625, 0.6027], ["Al", 0.484, 0.4912, 0.3153], ["Al", 0.2522, 0.5772, 0.5655], ["O", 0.1289, 0.9319, 0.393], ["O", 0.685, 0.644, 0.7876], ["O", 0.581, 0.6629, 0.3378], ["Mg", 0.5534, 0.7214, 0.4878], ["O", 0.9255, 0.6389, 0.2318], ["O", 0.8476, 0.6699, 0.7097], ["O", 0.0094, 0.6768, 0.6275], ["Mg", 0.9475, 0.5311, 0.5771], ["O", 0.8631, 0.699, 0.3238], ["Al", 0.7653, 0.1995, 0.3422], ["Mg", 0.2747, 0.9549, 0.6886], ["O", 0.8511, 0.9165, 0.7109], ["Mg", 0.2341, 0.2079, 0.3845], ["O", 0.0549, 0.532, 0.7023], ["Mg", 0.8059, 0.5147, 0.2923], ["O", 0.9827, 0.8033, 0.8039], ["O", 0.6804, 0.4189, 0.4624], ["O", 0.1064, 0.8784, 0.5481], ["O", 0.4298, 0.6603, 0.5464], ["Mg", 0.9176, 0.1838, 0.5658], ["Al", 0.2954, 0.5976, 0.7971], ["O", 0.9247, 0.2091, 0.3052], ["O", 0.4669, 0.7618, 0.7835], ["O", 0.3191, 0.1692, 0.3202], ["O", 0.7151, 0.1172, 0.5684], ["O", 0.5915, 0.4114, 0.3185], ["O", 0.4827, 0.8739, 0.2855], ["O", 0.5922, 0.1495, 0.4799], ["Mg", 0.7886, 0.3074, 0.4646], ["Al", 0.0588, 0.6373, 0.4794], ["O", 0.1917, 0.3298, 0.4373], ["O", 0.9335, 0.1046, 0.6313], ["O", 0.107, 0.7948, 0.7244], ["Mg", 0.587, 0.7656, 0.2715], ["O", 0.9653, 0.2442, 0.7377], ["O", 0.4745, 0.3469, 0.5199], ["Mg", 0.8143, 0.7887, 0.8321], ["O", 0.6638, 0.6449, 0.5345], ["O", 0.988, 0.6305, 0.4096], ["Mg", 0.8062, 0.0551, 0.7522], ["Mg", 0.1327, 0.1392, 0.6358], ["O", 0.14, 0.6384, 0.5433], ["Mg", 0.8795, 0.7959, 0.5282], ["Al", 0.3618, 0.4814, 0.6746], ["O", 0.3004, 0.5586, 0.728], ["Al", 0.9649, 0.3722, 0.2765], ["Mg", 0.8112, 0.6033, 0.4352], ["O", 0.7753, 0.3134, 0.2785], ["H", 0.3848, 0.0833, 0.2066], ["H", 0.7043, 0.2497, 0.2553], ["H", 0.3595, 0.4995, 0.2385], ["H", 0.6731, 0.6782, 0.1992], ["H", 0.5779, 0.6276, 0.8704], ["H", 0.6531, 0.694, 0.9225], ["H", 0.7921, 0.0046, 0.846], ["H", 0.2692, 0.2389, 0.9107]]}, "definitions": "The barrier for holes is the channel's valence edge less the insulator's, and that for electrons is the insulator's conduction edge less the channel's. By our own rule, the glass's valence edge passes over one filled level for every 20 anions, which in oxides usually puts it 0.2 to 0.7 eV under the highest, and with nitrogen can put it further. Its conduction edge passes over up to as many empty levels that are spread over fewer than ten atoms.", "run_times": ["r²SCAN and HSE06 on the channel in our DFT code, 2 runs (3 to 12 atoms): 22 to 28 s each on 16 vCPUs (AMD EPYC, Intel Xeon).", "melt, quench and vibrations of the glass with PET-MAD, 6 runs (131 atoms): 1,795 to 3,274 s each on 4 vCPUs (AMD EPYC, Intel Xeon).", "r²SCAN relaxation of the glass in our DFT code, 6 runs (131 atoms): 74 to 202 s each on 16 vCPUs (AMD EPYC, Intel Xeon).", "levels of the glass in our DFT code, once with HSE06 and twice with dielectric-dependent PBE0, 6 runs (131 atoms): 227 to 406 s each on 16 vCPUs (AMD EPYC).", "melt and quench of the film with PET-MAD, 16 runs (150 atoms): 1,201 to 4,047 s each on 4 vCPUs (AMD EPYC, Intel Xeon).", "relaxation of the sheet on the film with PET-MAD and D3, 16 runs (186 atoms): 597 to 1,230 s each on 4 vCPUs (AMD EPYC).", "r²SCAN+rVV10 relaxation of the stack in our DFT code, 16 runs (186 atoms): 49 to 216 s each on 16 vCPUs (AMD EPYC, Intel Xeon)."]}